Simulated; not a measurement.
{"series": "Guests making the same hops into vacancies of amorphous Ni₅₀Zr₅₀, in which only the guest changes", "guest": "Hf", "host": "amorphous Ni₅₀Zr₅₀", "what": "One Hf atom on a site of Ni or Zr, hopping into a vacancy of that site's element beside it. A real glass needn't diffuse by vacancies, which can close up, above all when it's warm.", "method": "Plane-wave PAW DFT in our DFT code, in neutral cells at the host's own lattice, with a Gaussian smearing of 0.1 eV and no vibrational terms. r²SCAN relaxed the atoms to about 0.025 eV/Å, and ran climbing-image elastic bands to 0.06, at the one k-point (¼, ¼, ¼) and without the program's default test that a top has only one unstable direction. Its energies are single points with a search for lower electronic states, on a shifted 2×2×2 mesh, with a smooth cutoff centred on 510 eV, and are extrapolated to no smearing. PBEsol and RPBE have the same structures, scaled to the host's volume in that functional, with no relaxation or search of their own, so a very low barrier can come out negative. They start from r²SCAN's state, or for a foreign guest from V to Ni afresh, with a moment on it.", "search": "The learned potential PET-MAD-S 1.6 tried 96 random vacancies, each with up to three of its nearest like atoms. 54 stayed open at both ends of a hop with a barrier, and each took its easiest such hop. r²SCAN ran 12 of them for the host's own atom, and these are among those that it confirmed. So they aren't a fair sample of all its sites, and probably favour that atom over a guest. A guest starts from that atom's band. The potential also relaxed three bowed paths for it, and r²SCAN ran the lowest that went another way, if that was about as low. Other neighbours' hops, and the vacancy's way back round the guest, weren't tried.", "definitions": "The substitution energy is that of exchanging a host atom for the guest, with both elements as reservoirs. It and the binding count from any lower state to which the host relaxed once its atom was put back (host_settled_by_eV). A vacancy's formation energy is against its own element too. The binding is positive where the guest makes the vacancy cheaper to form. The barrier is the path's top over its start. The activation over the host's own atom is the guest's barrier, less that atom's on the same hop and less the binding. An element's reference is its crystal, relaxed in each functional: hexagonal close-packed Hf; face-centred cubic Ni (μB an atom: 0.7 in r²SCAN, 0.6 in PBEsol, 0.7 in RPBE); hexagonal close-packed Zr. A rate is (kT/h) exp(−barrier/kT), with that prefactor assumed, for a guest that is already at the start. It ignores the hop back, and so is no rate of diffusion. Neighbours lie within 0.45 Å of the sum of the two covalent radii. Charges and volumes are Bader's, and are null where the program warned of unstable basins at or beside the guest, and for Be, whose charges proved erratic. Moments are Hirshfeld's, and in a host that is otherwise no magnet a small one on the cell alone may be an artefact. atoms_near lists those within 3.6 Å of the guest, by their x, y and z from it in Å. band is at the one k-point, and gives each image's distance of the guest from its start in Å, and its energy in eV. Of the other bands, an unfinished one was usually stopped as too high, so its top is no saddle, and one to no well ends under 0.05 eV below its top. band's_warnings are the program's own codes. estimated_change_at_a_relaxed_volume_eV comes from the pressures and the bulk modulus, and isn't included in any value.", "lab_check": "This missed its check. In 14 cases in glasses of metals alone, changes between guests in the main method's mean activation over the host's own atom were set against those in measured activation energies of diffusion (Hahn et al., 1987; Dörner and Mehrer, 1991; Sharma et al., 1994; Faupel et al., 2003). They were off by a mean of 0.28 eV, or 99% of their measured size, and 3 of the 6 over 0.3 eV had the right sign. No barrier, binding, substitution energy or vacancy's energy was checked by itself.", "known_errors": "Sites differ, and one guest's barriers in one host scatter by a median 60% of their mean. A missed path leaves a barrier too high. Twice as many bowed paths from another seed moved 48 barriers by a mean of 0.000 eV (0.0% of their mean size). Going from the one k-point to the mesh moved 1309 barriers of voids and vacancies by a mean of 0.05 eV (5% of their mean size), and a 3×3×3 mesh then moved 16 voids' barriers by a mean of 0.02 eV (1% of their mean size). VASP's r²SCAN, on the same structures, differed from 23 barriers by a mean of 0.005 eV (0.5% of their mean size). The test of a top's order left 13 voids' barriers unchanged, 12 of them in metallic glasses. Three more, in trial cells of nitrides, gave no comparison, as the repeat found a lower start. No larger cell was tried.", "the_host": {"cells": "3 periodic cells with no surface, chosen from four or five for a low energy and no strong Bragg peak, though so small a cell can be partly ordered or demixed. Learned potentials quenched them from the melt (NEP89, under 1 GPa, at about 1, 20 and 30 K/ps). The learned PET-MAD-S 1.6 annealed each briefly and kept whichever of 380 or more local disturbances, swaps of unlike atoms among them, lowered it, and r²SCAN relaxed it to about zero stress. Such a glass can still settle further, and a deposited film can be more porous, less pure or crystalline.", "atoms_in_a_cell": {"Ni": 50, "Zr": 50}, "in_r²SCAN_without_spin": {"density_g_cm3": 7.52, "one_cell's_rough_bulk_modulus_GPa": 140, "states_at_the_Fermi_level_per_eV_and_atom": 0.84, "mean_Bader_charges_e": {"Ni": -1.28, "Zr": 1.28}}}, "over_the_hops": {"on_Ni_sites": {"substitution_energy_eV": {"count": 2, "mean": {"r²SCAN": 1.88, "PBEsol": 1.73, "RPBE": 1.84}, "r²SCAN's_range": [1.6, 2.17], "r²SCAN's_standard_error": 0.28, "methods'_agreement_beyond_0.05_eV": {"on_each_member's_sign": {"agree": 2, "disagree": 0}, "on_each_pair's_order": {"agree": 1, "disagree": 0}}}, "binding_to_the_vacancy_eV": {"count": 1, "mean": {"r²SCAN": 0.17, "PBEsol": 0.04, "RPBE": 0.11}, "methods'_agreement_beyond_0.05_eV": {"on_each_member's_sign": {"agree": 0, "disagree": 0, "too_close_to_tell": 1}}}, "barrier_eV": {"count": 1, "mean": {"r²SCAN": 0.08, "PBEsol": 0.12, "RPBE": 0.08}, "methods'_agreement_beyond_0.05_eV": {"on_each_member's_sign": {"agree": 1, "disagree": 0}}}, "activation_over_the_host's_own_atom_eV": {"count": 1, "mean": {"r²SCAN": -0.69, "PBEsol": -0.51, "RPBE": -0.6}, "methods'_agreement_beyond_0.05_eV": {"on_each_member's_sign": {"agree": 1, "disagree": 0}}}}, "on_Zr_sites": {"substitution_energy_eV": {"count": 2, "mean": {"r²SCAN": -0.06, "PBEsol": -0.04, "RPBE": -0.03}, "r²SCAN's_range": [-0.06, -0.05], "r²SCAN's_standard_error": 0.0, "methods'_agreement_beyond_0.05_eV": {"on_each_member's_sign": {"agree": 0, "disagree": 0, "too_close_to_tell": 2}, "on_each_pair's_order": {"agree": 0, "disagree": 0, "too_close_to_tell": 1}}}, "binding_to_the_vacancy_eV": {"count": 2, "mean": {"r²SCAN": -0.06, "PBEsol": -0.04, "RPBE": -0.04}, "r²SCAN's_range": [-0.07, -0.05], "r²SCAN's_standard_error": 0.01, "methods'_agreement_beyond_0.05_eV": {"on_each_member's_sign": {"agree": 0, "disagree": 0, "too_close_to_tell": 2}, "on_each_pair's_order": {"agree": 0, "disagree": 0, "too_close_to_tell": 1}}}, "barrier_eV": {"count": 2, "mean": {"r²SCAN": 0.2, "PBEsol": 0.23, "RPBE": 0.21}, "r²SCAN's_range": [0.14, 0.26], "r²SCAN's_standard_error": 0.06, "methods'_agreement_beyond_0.05_eV": {"on_each_member's_sign": {"agree": 2, "disagree": 0}, "on_each_pair's_order": {"agree": 0, "disagree": 0, "too_close_to_tell": 1}}}, "activation_over_the_host's_own_atom_eV": {"count": 2, "mean": {"r²SCAN": 0.11, "PBEsol": 0.09, "RPBE": 0.08}, "r²SCAN's_range": [0.05, 0.17], "r²SCAN's_standard_error": 0.06, "methods'_agreement_beyond_0.05_eV": {"on_each_member's_sign": {"agree": 1, "disagree": 0, "too_close_to_tell": 1}, "on_each_pair's_order": {"agree": 1, "disagree": 0}}}}}, "hops": [{"hop": 1, "cell": 1, "between_sites_of": "Ni", "no_barrier": "From both sites the guest relaxed to within 1 Å of one place, so it makes no hop between them.", "left_the_site": "With no vacancy beside it, the guest slid 1.0 Å off the site.", "no_binding": "Beside the vacancy the guest led to an arrangement that is lower for the host's own atom too, and that gain would count as binding.", "doubts": ["At the start, the guest lies over 1 Å from its place in the hop of the host's own atom."], "substitution_energy_eV": {"r²SCAN": 1.6, "PBEsol": 1.56, "RPBE": 1.65}, "barrier_of_the_host's_own_atom_eV": {"r²SCAN": 0.18, "PBEsol": 0.24, "RPBE": 0.22}, "vacancy's_formation_energy_with_no_guest_eV": {"r²SCAN": 1.71, "PBEsol": 1.78, "RPBE": 1.68}, "in_r²SCAN": {"with_no_vacancy": {"distance_from_the_site_Å": 1.0, "neighbours": {"Ni": {"count": 4, "shortest_Å": 2.52, "mean_Å": 2.66}, "Zr": {"count": 9, "shortest_Å": 2.96, "mean_Å": 3.27}}, "charge_e": 0.76, "volume_Å³": 18.5, "moment_μB": 0.0}, "at_the_start": {"neighbours": {"Ni": {"count": 3, "shortest_Å": 2.56, "mean_Å": 2.78}, "Zr": {"count": 10, "shortest_Å": 2.99, "mean_Å": 3.31}}, "charge_e": 0.41, "volume_Å³": 21.6, "moment_μB": 0.0, "atoms_near": "Ni -0.98 -2.23 0.78; Ni 0.08 2.64 1.12; Ni 1.79 1.09 2.04; Zr -1.09 -1.85 -2.08; Zr -0.56 -0.29 2.93; Zr 2.02 2.16 -0.50; Zr 0.08 1.08 -2.91; Zr -2.39 2.05 0.94; Zr 3.21 -0.72 0.33; Zr 1.49 -2.80 -0.95; Zr -3.45 -0.69 0.28"}}}, {"hop": 2, "cell": 1, "between_sites_of": "Zr", "barrier_eV": {"r²SCAN": 0.26, "PBEsol": 0.25, "RPBE": 0.27}, "end_over_start_eV": {"r²SCAN": -0.54, "PBEsol": -0.67, "RPBE": -0.61}, "substitution_energy_eV": {"r²SCAN": -0.06, "PBEsol": -0.05, "RPBE": -0.04}, "binding_to_the_vacancy_eV": {"r²SCAN": -0.07, "PBEsol": -0.04, "RPBE": -0.04}, "activation_over_the_host's_own_atom_eV": {"r²SCAN": 0.17, "PBEsol": 0.14, "RPBE": 0.13}, "barrier_of_the_host's_own_atom_eV": {"r²SCAN": 0.15, "PBEsol": 0.15, "RPBE": 0.18}, "vacancy's_formation_energy_with_no_guest_eV": {"r²SCAN": 2.95, "PBEsol": 3.17, "RPBE": 2.8}, "log10_of_the_hop's_rate_per_s": {"100 °C": {"r²SCAN": 9.4, "PBEsol": 9.5, "RPBE": 9.3, "spread": 0.2}, "400 °C": {"r²SCAN": 11.2, "PBEsol": 11.3, "RPBE": 11.1, "spread": 0.2}}, "in_r²SCAN": {"with_no_vacancy": {"distance_from_the_site_Å": 0.0, "neighbours": {"Ni": {"count": 6, "shortest_Å": 2.47, "mean_Å": 2.75}, "Zr": {"count": 8, "shortest_Å": 3.09, "mean_Å": 3.25}}, "charge_e": 1.2, "volume_Å³": 16.0, "moment_μB": 0.0}, "at_the_start": {"neighbours": {"Ni": {"count": 5, "shortest_Å": 2.5, "mean_Å": 2.66}, "Zr": {"count": 7, "shortest_Å": 3.08, "mean_Å": 3.32}}, "charge_e": 1.24, "volume_Å³": 17.5, "moment_μB": 0.0, "atoms_near": "Ni -2.50 -0.01 -0.13; Ni 2.20 0.38 1.15; Ni 1.07 2.25 -0.49; Ni 0.84 -1.92 -1.58; Zr -1.80 -2.26 -1.07; Ni -0.02 -3.06 0.73; Zr -1.63 2.77 -0.04; Zr 2.76 0.14 -1.66; Zr 2.38 -2.19 0.69; Zr -1.89 -1.95 2.02; Zr 0.81 -0.27 3.43; Zr 0.97 2.72 2.05; Ni -1.67 2.02 2.42"}, "at_the_top": {"neighbours": {"Ni": {"count": 4, "shortest_Å": 2.47, "mean_Å": 2.59}, "Zr": {"count": 7, "shortest_Å": 3.0, "mean_Å": 3.46}}, "charge_e": 1.2, "volume_Å³": 18.6, "moment_μB": 0.0, "atoms_near": "Ni 1.17 2.11 0.55; Ni 0.86 -2.23 -0.69; Ni -2.38 -0.16 0.78; Ni 2.05 0.21 2.03; Zr 2.92 -0.07 -0.70; Zr -1.82 -2.51 -0.09; Zr -1.62 2.55 0.96; Ni 1.88 -1.06 -2.84; Zr -2.87 1.24 -1.73"}, "moving_most_across_the_top": "the guest", "at_the_end": {"neighbours": {"Ni": {"count": 7, "shortest_Å": 2.57, "mean_Å": 2.87}, "Zr": {"count": 7, "shortest_Å": 3.21, "mean_Å": 3.37}}, "charge_e": 1.31, "volume_Å³": 17.1, "moment_μB": 0.0}, "jump_Å": 2.84, "neighbours_left_behind": 6, "other_atoms_that_moved_over_1_Å": [], "band": [[0.0, 0.0], [0.3, 0.08], [1.0, 0.25], [1.6, 0.04], [2.0, -0.19], [2.3, -0.35], [2.6, -0.41], [2.8, -0.46]], "moved_with_spin": false, "rise_in_the_cell's_pressure_from_start_to_top_GPa": -0.15, "estimated_change_at_a_relaxed_volume_eV": {"barrier": -0.01}}}, {"hop": 3, "cell": 2, "between_sites_of": "Zr", "barrier_eV": {"r²SCAN": 0.14, "PBEsol": 0.2, "RPBE": 0.16}, "end_over_start_eV": {"r²SCAN": -0.26, "PBEsol": -0.19, "RPBE": -0.15}, "substitution_energy_eV": {"r²SCAN": -0.05, "PBEsol": -0.03, "RPBE": -0.03}, "binding_to_the_vacancy_eV": {"r²SCAN": -0.05, "PBEsol": -0.03, "RPBE": -0.04}, "activation_over_the_host's_own_atom_eV": {"r²SCAN": 0.05, "PBEsol": 0.04, "RPBE": 0.04}, "barrier_of_the_host's_own_atom_eV": {"r²SCAN": 0.14, "PBEsol": 0.2, "RPBE": 0.16}, "vacancy's_formation_energy_with_no_guest_eV": {"r²SCAN": 1.67, "PBEsol": 1.68, "RPBE": 1.5}, "log10_of_the_hop's_rate_per_s": {"100 °C": {"r²SCAN": 11.0, "PBEsol": 10.1, "RPBE": 10.7, "spread": 0.9}, "400 °C": {"r²SCAN": 12.1, "PBEsol": 11.6, "RPBE": 11.9, "spread": 0.5}}, "in_r²SCAN": {"with_no_vacancy": {"distance_from_the_site_Å": 0.0, "neighbours": {"Ni": {"count": 7, "shortest_Å": 2.58, "mean_Å": 2.79}, "Zr": {"count": 7, "shortest_Å": 2.89, "mean_Å": 3.19}}, "charge_e": 1.03, "volume_Å³": 15.9, "moment_μB": 0.0}, "at_the_start": {"neighbours": {"Ni": {"count": 7, "shortest_Å": 2.52, "mean_Å": 2.8}, "Zr": {"count": 6, "shortest_Å": 2.86, "mean_Å": 3.18}}, "charge_e": null, "moment_μB": 0.0, "atoms_near": "Ni 0.68 -1.94 1.46; Ni 0.44 2.01 -1.65; Ni 1.97 0.45 1.72; Ni 2.45 0.71 -0.85; Ni -1.55 -2.31 -0.55; Zr 0.57 2.54 1.17; Zr 0.91 -2.36 -1.67; Zr -1.86 -0.17 -2.41; Ni 0.87 -0.12 -2.97; Ni -1.86 1.46 2.10; Zr -3.04 -0.58 0.74; Zr -2.33 2.33 -0.29"}, "at_the_top": {"neighbours": {"Ni": {"count": 6, "shortest_Å": 2.43, "mean_Å": 2.73}, "Zr": {"count": 8, "shortest_Å": 2.97, "mean_Å": 3.41}}, "charge_e": null, "moment_μB": 0.0, "atoms_near": "Ni 1.43 -1.84 0.71; Ni -1.52 1.60 1.33; Ni 2.42 0.58 0.91; Ni -1.24 -2.00 -1.40; Ni 2.37 0.53 -1.67; Zr 1.28 2.68 0.06; Ni 0.40 1.81 -2.38; Zr -3.00 -0.27 -0.29; Zr 1.30 -1.95 -2.32; Zr -1.84 2.56 -1.05; Zr -1.37 0.11 -3.18; Zr -0.40 -3.53 0.40"}, "moving_most_across_the_top": "the guest", "at_the_end": {"neighbours": {"Ni": {"count": 6, "shortest_Å": 2.43, "mean_Å": 2.67}, "Zr": {"count": 6, "shortest_Å": 3.0, "mean_Å": 3.27}}, "charge_e": 1.28, "volume_Å³": 16.2, "moment_μB": 0.0}, "jump_Å": 2.33, "neighbours_left_behind": 7, "other_atoms_that_moved_over_1_Å": [], "band": [[0.0, 0.0], [0.2, 0.09], [0.6, 0.21], [1.0, 0.23], [1.7, 0.13], [2.1, -0.02], [2.2, -0.11], [2.3, -0.16]], "moved_with_spin": false, "rise_in_the_cell's_pressure_from_start_to_top_GPa": 0.15, "estimated_change_at_a_relaxed_volume_eV": {"barrier": 0.02}}}, {"hop": 4, "cell": 3, "between_sites_of": "Ni", "doubts": ["Some of these results are doubtful; see the notes after them."], "barrier_eV": {"r²SCAN": 0.08, "PBEsol": 0.12, "RPBE": 0.08}, "end_over_start_eV": {"r²SCAN": -0.32, "PBEsol": -0.21, "RPBE": -0.26}, "substitution_energy_eV": {"r²SCAN": 2.17, "PBEsol": 1.9, "RPBE": 2.03}, "binding_to_the_vacancy_eV": {"r²SCAN": 0.17, "PBEsol": 0.04, "RPBE": 0.11}, "activation_over_the_host's_own_atom_eV": {"r²SCAN": -0.69, "PBEsol": -0.51, "RPBE": -0.6}, "barrier_of_the_host's_own_atom_eV": {"r²SCAN": 0.6, "PBEsol": 0.59, "RPBE": 0.57}, "vacancy's_formation_energy_with_no_guest_eV": {"r²SCAN": 1.24, "PBEsol": 1.26, "RPBE": 1.25}, "log10_of_the_hop's_rate_per_s": {"100 °C": {"r²SCAN": 11.8, "PBEsol": 11.3, "RPBE": 11.7, "spread": 0.5}, "400 °C": {"r²SCAN": 12.5, "PBEsol": 12.3, "RPBE": 12.5, "spread": 0.2}}, "host_settled_by_eV": {"r²SCAN": 0.12}, "in_r²SCAN": {"with_no_vacancy": {"distance_from_the_site_Å": 0.4, "neighbours": {"Ni": {"count": 2, "shortest_Å": 2.9, "mean_Å": 2.9}, "Zr": {"count": 9, "shortest_Å": 2.71, "mean_Å": 3.0}}, "charge_e": -0.51, "volume_Å³": 22.7, "moment_μB": 0.0}, "at_the_start": {"neighbours": {"Ni": {"count": 3, "shortest_Å": 2.71, "mean_Å": 2.89}, "Zr": {"count": 8, "shortest_Å": 2.94, "mean_Å": 3.02}}, "charge_e": -0.12, "volume_Å³": 23.0, "moment_μB": 0.0, "atoms_near": "Ni -0.02 2.43 1.20; Zr -1.86 0.80 2.13; Zr -0.66 2.10 -1.97; Zr 1.23 -2.65 -0.47; Zr 2.45 0.78 -1.47; Ni -1.23 -2.31 -1.40; Ni -2.23 1.97 -0.17; Zr -0.94 -2.23 1.84; Zr 2.26 0.77 1.90; Zr -2.94 -0.94 -0.21; Zr 0.24 -0.89 -3.05; Ni 1.69 3.00 -0.60"}, "at_the_top": {"neighbours": {"Ni": {"count": 1, "shortest_Å": 2.81, "mean_Å": 2.81}, "Zr": {"count": 10, "shortest_Å": 2.82, "mean_Å": 3.15}}, "charge_e": -0.61, "volume_Å³": 25.7, "moment_μB": 0.0, "atoms_near": "Ni -0.23 2.68 0.79; Zr 1.90 1.22 1.68; Zr 0.42 -2.59 -1.12; Zr -2.22 1.24 1.31; Zr 2.07 1.10 -1.70; Zr -2.52 -0.86 -1.33; Zr -1.70 -1.96 1.51; Zr -1.23 2.23 -1.96; Zr -0.05 -0.41 -3.40; Zr 1.40 -1.80 2.77"}, "moving_most_across_the_top": "the guest", "at_the_end": {"neighbours": {"Ni": {"count": 3, "shortest_Å": 2.6, "mean_Å": 2.79}, "Zr": {"count": 10, "shortest_Å": 2.87, "mean_Å": 3.25}}, "charge_e": 0.23, "volume_Å³": 21.7, "moment_μB": 0.0}, "jump_Å": 3.75, "neighbours_left_behind": 7, "other_atoms_that_moved_over_1_Å": ["Ni 1.2"], "band": [[0.0, 0.0], [0.1, 0.09], [0.5, 0.12], [0.7, 0.15], [1.1, 0.11], [1.6, 0.02], [2.4, -0.03], [2.9, -0.03], [3.5, -0.14], [3.8, -0.31]], "moved_with_spin": false, "rise_in_the_cell's_pressure_from_start_to_top_GPa": 0.13, "estimated_change_at_a_relaxed_volume_eV": {"barrier": -0.01}}, "notes_on_the_results": {"doubts": ["At the start, a host atom lies over 1 Å from its place in the hop of the host's own atom."]}}], "run_times": ["r²SCAN relaxations and elastic bands in our DFT code, for a hop into a vacancy, 3 runs (99 atoms): 35 to 52 s each on one H200.", "searches for lower electronic states, and single points in r²SCAN, PBEsol and RPBE, in our DFT code, 7 runs (99 to 100 atoms): 38 to 144 s each on one H200.", "a search for paths on the learned potential PET-MAD-S 1.6, 4 runs (99 atoms): 50 to 792 s each on 4 vCPUs (AMD EPYC).", "r²SCAN relaxations and elastic bands in our DFT code, for a hop into a vacancy, 5 runs (99 atoms): 22 to 71 s each on one H100.", "searches for lower electronic states, and single points in r²SCAN, PBEsol and RPBE, in our DFT code, 9 runs (99 to 100 atoms): 41 to 158 s each on one H100.", "r²SCAN relaxations in our DFT code, of a guest on the host's site, 4 runs (100 atoms): 152 to 453 s each on 8 vCPUs (AMD EPYC 9755, Intel Xeon 6975P-C).", "r²SCAN relaxation of an element's crystal in our DFT code, 3 runs (1 to 2 atoms): 7 to 15 s each on 8 vCPUs (AMD EPYC).", "PBEsol relaxation of an element's crystal in our DFT code, 3 runs (1 to 2 atoms): 7 to 10 s each on 8 vCPUs (AMD EPYC).", "RPBE relaxation of an element's crystal in our DFT code, 3 runs (1 to 2 atoms): 8 to 11 s each on 8 vCPUs (AMD EPYC)."]}